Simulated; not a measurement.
{"formula": "ScRh2Sn2", "space_group": "Pmmn", "property": "orbital make-up of the electronic states", "method": {"name": "r²SCAN, with Löwdin's projections of the states", "program": "our DFT code", "known_error": "In our tests on 61 crystals, our DFT code and VASP agreed within 0.05 eV on a centre and 1 point on a share nine times in ten, but another choice of orbitals often changes a share by 10 to 60% of itself, and typically moves a centre by 0.1 eV, or by 0.3 for an early metal's d and 0.7 for a metal's p."}, "notes": ["Our DFT code projects the states on free atoms' orbitals, made orthogonal by Löwdin's method, and our own script averages over energy, so counts and shares are approximate.", "A shell's centre is the mean energy of the middle 80% of its filled states, over all its element's atoms, and its marks are the means around their 10% and 90% points. Its count includes its share of the bonds, so a formally empty shell has one too.", "Energies are from the Fermi level, and states are counted down to −12 eV, or −17 for Sc 3d, Sn 5s and Sn 5p. A shell may have gaps between its marks, so its centre is a mean and needn't be a level. Weight in a distant band can pull a mark far out, and the centre too.", "Densities of states are of both spins, and are converged to about 5%, except beside narrow peaks and in dips. Those at the Fermi level are averaged over about 0.1 eV, so beside a steep edge they take in its tail.", "The rest of the states lies in shells that aren't named, such as most elements' outer s, or in no orbital, as between the atoms. Most metals' empty p shells aren't projected on, so their neighbours' counts and shares take in part of that weight.", "The d shell of Sc is wide enough to take in part of the neighbours' states, so its weight in the filled states and at the Fermi level can be too high.", "These states are calculated without spin–orbit coupling, which would split Sn 5p."], "values": {"filled_shells": {"Sc 3d": {"electrons_per_atom": 1.8, "centre_eV": -2.42, "lower_mark_eV": -5.6, "upper_mark_eV": -0.4}, "Rh 4d": {"electrons_per_atom": 8.5, "centre_eV": -2.76, "lower_mark_eV": -4.4, "upper_mark_eV": -1.4}, "Sn 5s": {"electrons_per_atom": 1.4, "centre_eV": -7.95, "lower_mark_eV": -9.7, "upper_mark_eV": -3.1}, "Sn 5p": {"electrons_per_atom": 2.7, "centre_eV": -3.38, "lower_mark_eV": -6.3, "upper_mark_eV": -0.7}}, "states_at_the_fermi_level_per_eV_per_atom": 0.31, "mean_states_per_eV_per_atom_in_ranges_from_the_fermi_level": {"−1.5 to 0 eV": 0.51, "−0.3 to 0 eV": 0.36, "0 to 0.3 eV": 0.38, "0 to 1.5 eV": 0.43}, "shares_at_the_fermi_level_percent": {"Rh 4d": 33, "Sn 5p": 33, "Sc 3d": 21, "Sn 5s": 6, "the rest": 7}, "states_at_the_fermi_level_per_eV_per_atom_of_its_element": {"Sc 3d": 0.32, "Rh 4d": 0.25, "Sn 5s": 0.046, "Sn 5p": 0.25}}, "structure": {"origin_choice": 2, "cell": {"a": 4.374, "b": 4.485, "c": 9.747}, "sites": [["Sc", "2a", 0.25, 0.25, 0.1744], ["Rh", "2b", 0.25, 0.75, 0.0003], ["Rh", "2b", 0.25, 0.75, 0.3317], ["Sn", "2a", 0.25, 0.25, 0.495], ["Sn", "2a", 0.25, 0.25, 0.8284]], "relaxed_in": "r²SCAN", "starting_structure": "a calculated one from the Alexandria database"}, "ground_state": {"method": "r²SCAN", "program": "our DFT code", "energy_above_hull_meV_per_atom": 25, "magnetic_order": "none"}, "notes_on_the_results": {"notes": ["Within 1.5 eV of the Fermi level the density of states, per eV and atom and averaged over about 0.1 eV, is highest (0.62) at the lower end of that range. Within 1.5 eV of the Fermi level it is lowest (0.31) at the Fermi level."]}, "run_times": {"this_property": ["Our DFT code, r²SCAN single point with density of states (10 atoms, 256 k-points, 1,575-point k-mesh for the density of states): 26 s on 16 vCPUs (AMD EPYC)."]}}